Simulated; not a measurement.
{"formula": "K2PuS3", "space_group": "C2/m", "property": "magnetic ordering temperature, exchange couplings and magnons", "method": {"name": "r²SCAN+rVV10 fit to collinear orders' energies, with a classical Monte Carlo", "program": "The DFT code and UppASD 6.0.2", "known_error": "Our tests had too few crystals with such spins to give its error."}, "notes": ["These values belong to the calculated collinear order, which may well not be the real one, and another order would have others.", "The couplings are from the energies of collinear orders, with the relaxed crystal held. 16 runs were made, in cells of up to 24 atoms. The k-meshes have 30 to 64 points.", "The Curie–Weiss temperature is much rougher than an ordering temperature, and can have the wrong sign where couplings compete.", "With the same couplings, quantum spins S would have mean-field and Curie–Weiss temperatures (S + 1)/S times as large as these classical ones.", "The remaining notes are on the crystal's structure and ground state.", "A partly filled 5f shell has several states in r²SCAN, and a calculation can end in one that is up to 0.1 eV per atom above the lowest, with another gap and another ranking of the magnetic orders.", "r²SCAN puts the filled 5f levels of plutonium too high and the empty ones too low, so the real gap may be much wider than r²SCAN's.", "With spin–orbit coupling a gap in r²SCAN+rVV10 is usually too narrow, so it needn't be nearer the real one than the gap without.", "r²SCAN+rVV10 can choose the wrong magnetic order, or give one to a crystal that really has none."], "caution": "Some of these results are doubtful; see the notes after them.", "values": {"curie_temperature_K": null}, "structure": {"cell": {"a": 7.192, "b": 12.566, "c": 7.614, "beta": 108.89}, "sites": [["K", "2a", 0, 0, 0], ["K", "2d", 0, 0.5, 0.5], ["K", "4g", 0, 0.3465, 0], ["Pu", "4h", 0, 0.1677, 0.5], ["S", "4i", 0.196, 0, 0.7036], ["S", "8j", 0.2429, 0.1876, 0.2917]], "relaxed_in": "r²SCAN+rVV10", "starting_structure": "a calculated one from the Alexandria database"}, "ground_state": {"method": "r²SCAN+rVV10", "program": "dft", "energy_above_hull_meV_per_atom": 0, "magnetic_order": "ferromagnetic", "kind_of_order_is_decided_in_this_method": false}, "notes_on_the_results": {"notes": ["Because of the f moments of Pu, none of the figures below is given as a value.", "They are fitted to E = −Σ J e·e over pairs of unit vectors, so a positive J favours parallel spins. There are 7 couplings, out to 8.3 Å, which take in those of longer bonds. Of the couplings, 1 is too small to tell from none, and taken as none. The fit has no separate term for one bond within that reach, at 8.35 Å, so its coupling is either missing or taken in by others. The fit misses the energies by 0.04 meV per spin, where those energies span 45 meV per spin. The spins are Pu 4.0 μB, by the orders' net moments. Spin–orbit coupling is left out, and the functional describes the f moments of Pu badly, so what follows may be far from the truth.", "The chief couplings in meV, each with the first atom's number of such neighbours: Pu–Pu +18.3 (2 at 4.15 Å), +10.0 (1 at 4.22 Å), −1.9 (2 at 7.19 Å), +0.31 (4 at 7.24 Å), +0.06 (2 at 7.58 Å), −1.0 (2 at 8.34 Å).", "All of one atom's couplings add up to: Pu +42.3 meV.", "In the model this order is stable against every small turn, so no spiral, canting or other order lies lower.", "In a classical Monte Carlo (UppASD) it orders at 54 K, against 163 K in mean field. In one direction its order has next to no stiffness, since its layers or chains are hardly coupled or since couplings cancel, and a lone layer or chain of such spins never quite orders. So the Monte Carlo's figure is only an estimate: the temperature at which the order spreads across the finite sample that was simulated, or across one of its layers. Whether and where the real crystal orders would depend on its anisotropy and on quantum fluctuations, which are left out. The Curie–Weiss temperature is +163 K for these classical spins.", "Magnons, by UppASD's linear spin-wave theory without anisotropy: their band is 45 meV wide, and the stiffness D of ħω = Dq² is 18 meV Å², the geometric mean of three principal values that run from 1.5 to 77. That is an exchange stiffness A of 0.18 pJ/m.", "The remaining notes are on the crystal's structure and ground state.", "The ground state's moments on plutonium are the spins alone, without the orbital moments that spin–orbit coupling brings. The real moments on plutonium, and their order, may be quite different, or they may vanish.", "The magnetic order is undecided, since the lowest states are too close to rank with confidence."]}, "run_times": {"this_property": ["r²SCAN+rVV10 single point, 16 runs (spin-polarised): from 32 s (24 atoms, 30 k-points) to 2.9 min (24 atoms, 32 k-points) on 16 vCPUs, summing to 23 min.", "UppASD, classical Heisenberg Monte Carlo temperature scan with the model's ground state and spin waves (2 spins and 13 couplings per cell, supercells of some thousands of spins): 39 s on 16 vCPUs (AMD EPYC).", "Together these used 6.2 vCPU-hours."]}}